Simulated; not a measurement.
{"material": "amorphous SiO₂/largely crystalline HfO₂ with an oxide layer of 75% Lu and 25% Dy", "family": "dipole layers between amorphous silica and largely crystalline hafnia", "design": {"dopant": "Dy", "codopant": "Lu", "share": 75}, "added_cations_1e14_per_cm2": {"Dy": 1.81, "Lu": 5.44}, "method": "Learned potentials made this structure. NEP89 quenched the two films, and PET-MAD relaxed them, and then, with every mass set to 25 u, melted the middle of the stack at 5000 K, held it at 3200 K for 4.5 ps, cooled it to 1400 K in 9 ps and then to 100 K, and relaxed it. r²SCAN in our DFT code at 500 eV (PAW, Γ point, dipole correction) then relaxed it for up to 12 steps, towards 0.12 eV/Å. Atoms tagged 0 stayed where the potentials put them, and those tagged 2 moved as one body. The undoped stacks' and crystalline oxides' values were calculated beforehand in our DFT code, with the same PAW files. A threshold shift is the vacuum step of a blank, which is the same stack with a layer of HfO₂, less this stack's. The learned potential is poor for open 4f shells, so it melted Y in place of Dy, and only the DFT relaxation tells the two apart. There Dy is trivalent, with its 4f electrons held in the core, so their levels are left out of the gap.", "check_against_measurements": "This method missed its check: for six elements, differences between mean shifts were 0.32 V off, where 0.25 was allowed and predicting no change gives 0.44. That supports a large change's direction, and not its size. The other quantities are unchecked. Measured with Dy alone, in other stacks: about −0.25 V from a 1 nm cap, of which an unknown share reached the interface (Van Elshocht et al., Journal of Vacuum Science and Technology B 27, 209, 2009). No measured shift was compared for Lu.", "limits": "There is no silicon channel, gate metal or fixed charge, and the layer was put at the interface by hand. The potentials have no explicit long-range electrostatics. PET-MAD's energies favour large dipoles more than r²SCAN's do, so it probably exaggerates differences between layers. The slab's free faces can set its gap. The melt's height is fixed by an assumed volume for each oxide, which the added thickness mostly repeats.", "note": "This is one small glass. Its step scatters from glass to glass by 0.6 to 1.2 V, depending on the layer, so only the mean of many is a prediction. A state's shares are as our DFT code divides it among the atoms, and another division would give other shares.", "caution": "Some of these results are doubtful; see the notes after them.", "zero_of_the_shifts": "The blank only adds HfO₂ to HfO₂, which should shift nothing, yet its vacuum step lies 0.26 ± 0.05 V from that of the stack with no layer, for an unknown cause. So the zero of these shifts is unsure by about that much, and those from the blank were mostly more negative than the measured ones.", "threshold_shift_of_all_cells_V": {"mean": -0.384, "standard_error": 0.072, "cells": 127, "mean_from_the_stack_with_no_layer": -0.117}, "r2SCAN": {"vacuum_step_hafnia_less_silica_eV": -0.42, "slab_gap_eV": 3.426, "highest_filled_state_shares": {"O": 0.89, "Si": 0.0, "Hf": 0.02, "Lu": 0.07, "Dy": 0.02}, "lowest_empty_state_shares": {"O": 0.49, "Si": 0.5, "Hf": 0.0, "Lu": 0.01, "Dy": 0.0}, "threshold_shift_V": -0.634, "largest_force_left_eV_per_angstrom": 0.171, "dopants": {"Dy": {"effective_coordination_number": 4.66, "oxygen_bond_angstrom": 2.266, "share_of_its_oxygens_on_Si": 0.7, "share_of_its_oxygens_on_Hf": 0.4}, "Lu": {"effective_coordination_number": 5.11, "oxygen_bond_angstrom": 2.182, "share_of_its_oxygens_on_Si": 0.4, "share_of_its_oxygens_on_Hf": 0.6}}, "Si_O_Si_bridges": 41, "oxygens_on_one_Si": 13, "O_O_bonds": 0}, "structure_from_the_learned_potentials": {"cell_angstrom": [10.5, 10.5, 29.0], "elements": "O Si O O O Si Si Si Si O O Si O O Si O O Si O O O Si O O O O O Si Si Si O O O O O Si O Si O Si O O O Si Si O O O Si Si O O Si O Si O O O O O O Si O O Si O O O O O O Si Hf O O Hf O Hf O Hf O O Hf O Hf O O O O O Hf Hf Hf O O Hf O O O Hf O Hf O Hf O O O O Hf Hf Hf Hf O Hf O O O Hf O O O O O Hf O Hf O O O O Hf O O O O Hf O O O O O Hf O O Lu O Lu O O O O Dy O O Dy O Lu Lu O Lu O O Lu O", "tags": "00010110100001111010110111100011010001011100000110011110100001100101011122221121112222111111222122112222111122111222211221212211111221112122221111111111111111111111", "positions_angstrom": [[9.705, 2.914, 5.183], [5.353, 4.503, 6.593], [2.316, 9.972, 5.707], [6.29, 3.684, 10.49], [0.91, 6.389, 7.523], [5.757, 3.489, 13.864], [6.32, 8.698, 15.43], [0.956, 6.766, 5.924], [2.161, 7.382, 11.379], [6.154, 0.969, 7.789], [7.594, 1.298, 5.621], [10.492, 2.656, 8.333], [0.578, 3.699, 7.237], [4.699, 4.679, 13.849], [5.026, 2.806, 11.024], [1.508, 7.297, 9.879], [2.479, 10.18, 10.048], [9.18, 1.547, 5.959], [3.986, 10.487, 12.36], [6.654, 5.392, 6.214], [1.181, 3.494, 11.473], [3.793, 9.741, 10.958], [1.204, 1.643, 8.711], [0.79, 0.381, 13.114], [9.334, 4.784, 11.638], [5.539, 2.452, 12.532], [1.242, 8.874, 17.982], [7.882, 5.614, 7.219], [3.874, 9.891, 6.244], [2.011, 6.292, 8.709], [1.02, 8.042, 12.303], [6.365, 6.27, 9.856], [5.508, 2.968, 6.076], [3.759, 3.755, 11.185], [10.183, 0.298, 5.61], [0.75, 9.684, 6.173], [4.953, 0.424, 5.541], [7.642, 7.144, 9.456], [9.308, 1.839, 7.558], [2.356, 4.456, 10.985], [10.498, 0.02, 10.394], [4.645, 1.805, 9.79], [0.666, 5.363, 5.101], [6.073, 1.426, 6.223], [3.725, 6.947, 6.406], [9.153, 5.271, 6.375], [5.13, 4.514, 8.214], [2.187, 4.847, 9.4], [10.06, 3.435, 11.231], [10.303, 4.247, 5.916], [4.221, 5.457, 5.949], [9.858, 3.313, 9.623], [1.135, 0.075, 9.211], [8.927, 10.019, 12.427], [6.315, 4.706, 9.296], [3.804, 10.355, 7.808], [9.616, 2.033, 11.936], [2.442, 7.147, 5.47], [4.506, 8.368, 6.169], [0.769, 9.697, 7.806], [0.193, 8.203, 5.707], [8.527, 9.205, 13.779], [5.578, 2.31, 15.027], [7.91, 7.113, 7.87], [4.909, 0.551, 8.758], [5.082, 9.871, 9.912], [7.689, 4.542, 8.441], [7.022, 9.682, 14.231], [3.37, 6.848, 8.003], [3.564, 8.155, 11.326], [8.624, 7.766, 10.436], [10.156, 0.475, 11.942], [0.842, 6.553, 23.461], [0.833, 2.55, 21.893], [0.841, 5.076, 22.077], [4.34, 1.299, 23.473], [9.668, 9.046, 20.282], [0.765, 7.93, 19.631], [2.591, 5.402, 23.893], [9.194, 0.449, 17.411], [2.544, 3.597, 20.237], [6.029, 3.829, 20.22], [6.089, 3.962, 22.367], [6.092, 0.15, 23.899], [0.838, 1.295, 23.472], [7.838, 10.329, 22.079], [5.941, 5.149, 16.526], [9.602, 1.299, 19.177], [7.325, 1.428, 17.74], [2.308, 1.081, 19.424], [5.866, 5.04, 18.508], [0.758, 2.32, 19.778], [7.84, 6.551, 23.464], [4.336, 7.799, 21.885], [0.84, 10.331, 22.071], [0.964, 5.267, 15.28], [2.588, 2.592, 23.847], [7.835, 2.552, 21.887], [4.265, 1.07, 17.893], [5.897, 10.404, 18.303], [6.092, 7.842, 23.841], [7.839, 1.3, 23.471], [4.341, 10.327, 22.084], [2.59, 3.96, 22.371], [9.258, 6.795, 19.104], [9.758, 5.282, 16.486], [0.713, 0.776, 16.996], [5.904, 1.209, 19.898], [6.089, 9.214, 22.369], [9.589, 9.216, 22.357], [7.904, 8.13, 19.69], [2.525, 10.394, 17.591], [9.638, 3.77, 20.227], [4.34, 6.546, 23.468], [2.583, 7.844, 23.838], [9.582, 2.596, 23.849], [7.835, 7.802, 21.878], [9.751, 4.971, 18.505], [4.322, 3.631, 18.277], [9.591, 5.407, 23.891], [4.339, 5.075, 22.078], [7.83, 4.121, 18.18], [9.59, 7.847, 23.828], [4.43, 7.86, 19.745], [4.336, 2.548, 21.888], [2.588, 9.213, 22.363], [2.178, 6.906, 14.788], [2.714, 10.394, 15.47], [2.66, 5.108, 16.511], [2.591, 8.608, 20.291], [2.575, 4.746, 18.428], [9.591, 0.152, 23.889], [6.09, 5.4, 23.891], [1.119, 6.025, 19.055], [6.056, 9.13, 20.177], [4.183, 2.213, 19.673], [2.585, 0.15, 23.892], [6.393, 6.794, 19.315], [7.839, 5.079, 22.076], [0.842, 7.801, 21.874], [6.087, 2.593, 23.842], [9.588, 3.964, 22.372], [4.969, 8.079, 14.8], [3.998, 6.111, 18.919], [4.216, 6.09, 15.282], [10.136, 6.059, 14.036], [0.518, 1.567, 14.968], [9.712, 9.395, 14.907], [7.346, 7.644, 16.018], [7.257, 4.094, 14.26], [9.037, 1.737, 15.831], [4.706, 0.331, 14.382], [0.82, 3.568, 18.192], [2.333, 5.834, 11.845], [1.361, 8.86, 14.365], [5.82, 10.002, 16.279], [7.7, 2.465, 19.718], [8.21, 6.023, 15.0], [1.13, 3.463, 14.662], [9.71, 6.771, 12.085], [4.213, 9.059, 18.197], [8.284, 7.63, 13.389], [7.283, 2.975, 16.226], [7.899, 9.471, 18.184]]}, "structure_after_r2SCAN": {"cell_angstrom": [10.5, 10.5, 29.0], "elements": "O Si O O O Si Si Si Si O O Si O O Si O O Si O O O Si O O O O O Si Si Si O O O O O Si O Si O Si O O O Si Si O O O Si Si O O Si O Si O O O O O O Si O O Si O O O O O O Si Hf O O Hf O Hf O Hf O O Hf O Hf O O O O O Hf Hf Hf O O Hf O O O Hf O Hf O Hf O O O O Hf Hf Hf Hf O Hf O O O Hf O O O O O Hf O Hf O O O O Hf O O O O Hf O O O O O Hf O O Lu O Lu O O O O Dy O O Dy O Lu Lu O Lu O O Lu O", "tags": "00010110100001111010110111100011010001011100000110011110100001100101011122221121112222111111222122112222111122111222211221212211111221112122221111111111111111111111", "positions_angstrom": [[9.705, 2.914, 5.183], [5.353, 4.503, 6.593], [2.316, 9.972, 5.707], [6.306, 3.631, 10.452], [0.91, 6.389, 7.523], [5.506, 3.36, 13.729], [5.966, 8.48, 15.143], [0.956, 6.766, 5.924], [2.131, 7.368, 11.379], [6.154, 0.969, 7.789], [7.594, 1.298, 5.621], [10.492, 2.656, 8.333], [0.578, 3.699, 7.237], [4.367, 4.464, 13.677], [4.987, 2.795, 10.926], [1.474, 7.28, 9.877], [2.438, 10.14, 10.006], [9.18, 1.547, 5.959], [3.864, 10.479, 12.287], [6.654, 5.392, 6.214], [1.216, 3.406, 11.413], [3.746, 9.704, 10.914], [1.204, 1.643, 8.711], [0.544, 0.214, 13.088], [9.41, 4.758, 11.702], [5.423, 2.338, 12.405], [0.811, 8.597, 17.651], [7.882, 5.614, 7.219], [3.874, 9.891, 6.244], [2.011, 6.292, 8.709], [0.993, 8.023, 12.307], [6.388, 6.256, 9.87], [5.508, 2.968, 6.076], [3.794, 3.835, 11.048], [10.183, 0.298, 5.61], [0.75, 9.684, 6.173], [4.953, 0.424, 5.541], [7.63, 7.167, 9.448], [9.308, 1.839, 7.558], [2.339, 4.442, 10.95], [10.422, -0.007, 10.343], [4.565, 1.824, 9.699], [0.666, 5.363, 5.101], [6.073, 1.426, 6.223], [3.725, 6.947, 6.406], [9.153, 5.271, 6.375], [5.13, 4.514, 8.214], [2.139, 4.838, 9.37], [10.085, 3.393, 11.237], [10.303, 4.247, 5.916], [4.221, 5.457, 5.949], [9.851, 3.321, 9.622], [1.1, 0.07, 9.204], [8.668, 10.029, 12.292], [6.319, 4.695, 9.295], [3.804, 10.355, 7.808], [9.565, 1.997, 11.896], [2.442, 7.147, 5.47], [4.506, 8.368, 6.169], [0.769, 9.697, 7.806], [0.193, 8.203, 5.707], [8.163, 9.159, 13.585], [5.317, 2.206, 14.901], [7.91, 7.113, 7.87], [4.909, 0.551, 8.758], [5.07, 9.879, 9.909], [7.689, 4.542, 8.441], [6.608, 9.522, 13.959], [3.37, 6.848, 8.003], [3.547, 8.108, 11.25], [8.668, 7.781, 10.37], [9.987, 0.401, 11.875], [0.415, 6.281, 23.196], [0.407, 2.279, 21.628], [0.415, 4.804, 21.812], [3.913, 1.027, 23.208], [9.255, 8.806, 20.02], [0.342, 7.699, 19.344], [2.165, 5.13, 23.628], [8.801, 0.205, 17.055], [2.127, 3.343, 19.979], [5.609, 3.556, 19.976], [5.662, 3.69, 22.102], [5.665, -0.121, 23.634], [0.411, 1.024, 23.208], [7.411, 10.057, 21.814], [5.611, 4.968, 16.35], [9.212, 1.042, 18.861], [6.937, 1.2, 17.424], [1.913, 0.846, 19.183], [5.46, 4.809, 18.317], [0.337, 2.061, 19.505], [7.414, 6.28, 23.198], [3.91, 7.528, 21.62], [0.413, 10.059, 21.806], [0.622, 5.156, 15.172], [2.162, 2.321, 23.582], [7.408, 2.28, 21.622], [3.879, 0.838, 17.634], [5.52, 10.165, 18.05], [5.666, 7.57, 23.576], [7.412, 1.028, 23.206], [3.914, 10.055, 21.819], [2.163, 3.688, 22.106], [8.85, 6.575, 18.825], [9.316, 5.029, 16.247], [0.348, 0.551, 16.745], [5.523, 0.958, 19.638], [5.663, 8.942, 22.104], [9.162, 8.945, 22.092], [7.494, 7.9, 19.43], [2.15, 10.151, 17.405], [9.239, 3.513, 19.97], [3.914, 6.275, 23.203], [2.157, 7.573, 23.573], [9.156, 2.324, 23.584], [7.409, 7.53, 21.613], [9.357, 4.74, 18.278], [3.931, 3.396, 18.047], [9.164, 5.135, 23.626], [3.912, 4.804, 21.813], [7.439, 3.896, 18.01], [9.164, 7.575, 23.563], [4.019, 7.624, 19.487], [3.91, 2.276, 21.623], [2.162, 8.941, 22.098], [1.917, 6.755, 14.822], [2.418, 10.151, 15.343], [2.282, 4.731, 16.283], [2.161, 8.386, 20.003], [2.18, 4.492, 18.214], [9.164, -0.12, 23.624], [5.663, 5.128, 23.626], [0.708, 5.794, 18.773], [5.641, 8.893, 19.909], [3.802, 1.971, 19.425], [2.158, -0.122, 23.627], [5.968, 6.556, 19.122], [7.413, 4.807, 21.811], [0.415, 7.529, 21.61], [5.66, 2.321, 23.577], [9.161, 3.692, 22.107], [4.703, 7.722, 14.54], [3.59, 5.898, 18.61], [3.9, 5.837, 15.152], [9.953, 6.392, 14.098], [0.194, 1.514, 14.792], [9.212, 9.395, 14.844], [7.065, 7.528, 15.785], [6.981, 4.018, 14.08], [8.734, 1.654, 15.617], [4.355, 0.273, 14.348], [0.408, 3.33, 17.931], [2.263, 5.807, 11.833], [0.923, 8.627, 14.473], [5.424, 9.728, 16.036], [7.322, 2.191, 19.449], [7.916, 5.966, 14.75], [0.637, 3.457, 14.314], [9.689, 6.784, 12.029], [3.817, 8.824, 17.947], [8.034, 7.586, 13.122], [7.046, 2.897, 16.054], [7.5, 9.259, 17.945]]}, "notes_on_the_results": {"known_limit": "Where our DFT code holds a lanthanide's 4f shell in the core, it uses pslibrary's PAW files with an added f projector. That projector was set by agreement with VASP, so a repeat in VASP isn't wholly independent. "}, "run_times": ["melt and quench of 2 cells with the learned potential PET-MAD, 64 runs (164 atoms): 2,667 to 5,602 s each on 4 vCPUs (AMD EPYC, Intel Xeon).", "r²SCAN relaxation in our DFT code, 127 runs (164 atoms): 112 to 2,844 s each on 16 vCPUs (AMD EPYC, Intel Xeon).", "HSE06 single point in our DFT code, 4 runs (164 atoms): 563 to 2,771 s each on 16 vCPUs (AMD EPYC, Intel Xeon)."]}